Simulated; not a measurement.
{"formula": "Ca2As2Te", "space_group": "I4/mmm", "property": "electric field gradients and quadrupole couplings", "method": {"name": "r²SCAN+rVV10", "program": "dft", "known_error": "In our tests on 74 crystals, 83 quadrupole couplings of various elements lay typically 10% from the measured ones, and within 25% four times in five, though small ones can be far off."}, "notes": ["The gradients are for atoms at rest. Vzz is the tensor's principal value of largest size. A coupling is the size of eQVzz/h, for the isotope's tabulated quadrupole moment Q (Stone, IAEA, INDC(NDS)-0833, 2021).", "Spin–orbit coupling is left out, which can move the gradients at and beside Te. In our tests it moved some heavy elements' by next to nothing, and Bi's in Bi₂Se₃ by over half."], "caution": "Some of these results are doubtful; see the notes after them.", "values": {"sites": {"Ca": {"Vzz_1e21_V_per_m2": -0.24, "asymmetry": 0.0, "isotope": "43Ca", "quadrupole_coupling_size_MHz": 0.232, "highest_NQR_line_MHz": 0.05}, "As": {"Vzz_1e21_V_per_m2": -34.1, "asymmetry": 0.0, "Vzz_axis": "along c", "isotope": "75As", "quadrupole_coupling_size_MHz": 256, "highest_NQR_line_MHz": 128}, "Te": {"Vzz_1e21_V_per_m2": 4.24, "asymmetry": 0.0}}}, "structure": {"cell": {"a": 3.936, "c": 16.334}, "sites": [["Ca", "4e", 0, 0, 0.3914], ["As", "4d", 0, 0.5, 0.25], ["Te", "2a", 0, 0, 0]], "relaxed_in": "r²SCAN+rVV10", "starting_structure": "a calculated one from the Alexandria database"}, "ground_state": {"method": "r²SCAN+rVV10", "program": "dft", "energy_above_hull_meV_per_atom": 110, "magnetic_order": "none"}, "notes_on_the_results": {"notes": ["By Löwdin's projections, As's p orbital along the axis of Vzz holds 1.55 electrons, and the two across it 1.00 each on average. These counts move charge from anions to cations, so they compare only between sites with like neighbours, and to about 0.03 electron. In our tests such counts followed large changes of a gradient, but not always those of about 10%.", "At Ca and Te, a coarser mesh of k-points may change the gradient by up to a quarter, or by 0.04 × 10²¹ V/m² where it is small."]}, "run_times": {"this_property": ["r²SCAN+rVV10 single point with electric field gradients (5 atoms, 3,087 k-points): 15 s on 16 vCPUs (Intel Xeon).", "r²SCAN+rVV10 single point with electric field gradients (5 atoms, 1,600 k-points): 30 s on 4 vCPUs (Intel Xeon).", "r²SCAN+rVV10 single point (5 atoms, 675 k-points): 20 s on 4 vCPUs (Intel Xeon).", "Together these used 7.3 vCPU-minutes."]}}